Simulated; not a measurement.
{"material": "amorphous SiO₂/largely crystalline HfO₂ with an oxide layer of 75% Ho and 25% Ge", "family": "dipole layers between amorphous silica and largely crystalline hafnia", "design": {"dopant": "Ho", "codopant": "Ge", "share": 25}, "added_cations_1e14_per_cm2": {"Ge": 1.81, "Ho": 5.44}, "method": "Learned potentials made this structure. NEP89 quenched the two films, and PET-MAD relaxed them, and then, with every mass set to 25 u, melted the middle of the stack at 5000 K, held it at 3200 K for 4.5 ps, cooled it to 1400 K in 9 ps and then to 100 K, and relaxed it. r²SCAN in our DFT code at 500 eV (PAW, Γ point, dipole correction) then relaxed it for up to 12 steps, towards 0.12 eV/Å. Atoms tagged 0 stayed where the potentials put them, and those tagged 2 moved as one body. The undoped stacks' and crystalline oxides' values were calculated beforehand in our DFT code, with the same PAW files. A threshold shift is the vacuum step of a blank, which is the same stack with a layer of HfO₂, less this stack's. The learned potential is poor for open 4f shells, so it melted Y in place of Ho, and only the DFT relaxation tells the two apart. There Ho is trivalent, with its 4f electrons held in the core, so their levels are left out of the gap.", "check_against_measurements": "This method missed its check: for six elements, differences between mean shifts were 0.32 V off, where 0.25 was allowed and predicting no change gives 0.44. That supports a large change's direction, and not its size. The other quantities are unchecked. No measured shift was compared for Ge. No measured shift was compared for Ho.", "limits": "There is no silicon channel, gate metal or fixed charge, and the layer was put at the interface by hand. The potentials have no explicit long-range electrostatics. PET-MAD's energies favour large dipoles more than r²SCAN's do, so it probably exaggerates differences between layers. The slab's free faces can set its gap. The melt's height is fixed by an assumed volume for each oxide, which the added thickness mostly repeats.", "note": "This is one small glass. Its step scatters from glass to glass by 0.6 to 1.2 V, depending on the layer, so only the mean of many is a prediction. A state's shares are as our DFT code divides it among the atoms, and another division would give other shares.", "caution": "Some of these results are doubtful; see the notes after them.", "zero_of_the_shifts": "The blank only adds HfO₂ to HfO₂, which should shift nothing, yet its vacuum step lies 0.26 ± 0.05 V from that of the stack with no layer, for an unknown cause. So the zero of these shifts is unsure by about that much, and those from the blank were mostly more negative than the measured ones.", "threshold_shift_of_all_cells_V": {"mean": -0.332, "standard_error": 0.077, "cells": 127, "mean_from_the_stack_with_no_layer": -0.067}, "r2SCAN": {"vacuum_step_hafnia_less_silica_eV": 0.78, "slab_gap_eV": 3.36, "highest_filled_state_shares": {"O": 0.95, "Si": 0.0, "Hf": 0.05, "Ho": 0.0, "Ge": 0.0}, "lowest_empty_state_shares": {"O": 0.71, "Si": 0.24, "Hf": 0.01, "Ho": 0.04, "Ge": 0.01}, "threshold_shift_V": -1.835, "largest_force_left_eV_per_angstrom": 0.089, "dopants": {"Ge": {"effective_coordination_number": 3.98, "oxygen_bond_angstrom": 1.755, "share_of_its_oxygens_on_Si": 0.0, "share_of_its_oxygens_on_Hf": 0.38}, "Ho": {"effective_coordination_number": 5.04, "oxygen_bond_angstrom": 2.243, "share_of_its_oxygens_on_Si": 0.13, "share_of_its_oxygens_on_Hf": 0.65}}, "Si_O_Si_bridges": 48, "oxygens_on_one_Si": 1, "O_O_bonds": 0}, "structure_from_the_learned_potentials": {"cell_angstrom": [10.5, 10.5, 29.0], "elements": "O Si O O O Si Si Si Si O O Si O O Si O O Si O O O Si O O O O O Si Si Si O O O O O Si O Si O Si O O O Si Si O O O Si Si O O Si O Si O O O O O O Si O O Si O O O O O O Si Hf O O Hf O Hf O Hf O O Hf O Hf O O O O O Hf Hf Hf O O Hf O O O Hf O Hf O Hf O O O O Hf Hf Hf Hf O Hf O O O Hf O O O O O Hf O Hf O O O O Hf O O O O Hf O O O O O Hf O O Ho Ho Ho O Ge O O O O O O Ho O Ho Ho O O Ge O O O", "tags": "000101101000011110101101111000110100010111000001100111101000011001010111222211211122221111112221221122221111221112222112212122111112211121222211111111111111111111111", "positions_angstrom": [[9.705, 2.914, 5.149], [5.353, 4.503, 6.56], [2.316, 9.972, 5.674], [6.072, 3.797, 10.454], [0.91, 6.389, 7.49], [9.227, 6.202, 11.648], [5.291, 0.031, 11.947], [0.956, 6.766, 5.89], [1.609, 7.041, 11.533], [6.154, 0.969, 7.756], [7.594, 1.298, 5.587], [10.492, 2.656, 8.3], [0.578, 3.699, 7.204], [7.804, 8.637, 10.039], [4.879, 2.712, 10.598], [1.545, 7.196, 9.927], [2.133, 10.061, 10.081], [9.18, 1.547, 5.926], [5.283, 10.327, 10.136], [6.654, 5.392, 6.181], [1.053, 3.603, 11.526], [2.257, 9.904, 11.699], [1.204, 1.643, 8.677], [0.892, 0.095, 12.32], [5.78, 4.829, 13.607], [6.216, 9.084, 12.088], [9.099, 4.581, 11.906], [7.882, 5.614, 7.186], [3.874, 9.891, 6.21], [2.011, 6.292, 8.675], [0.179, 6.682, 12.161], [6.441, 6.32, 9.827], [5.508, 2.968, 6.043], [2.559, 5.705, 11.806], [10.183, 0.298, 5.576], [0.75, 9.684, 6.139], [4.953, 0.424, 5.508], [7.802, 7.157, 9.429], [9.308, 1.839, 7.524], [2.318, 4.348, 10.871], [10.101, 0.073, 10.036], [3.617, 3.494, 11.331], [0.666, 5.363, 5.067], [6.073, 1.426, 6.19], [3.725, 6.947, 6.373], [9.153, 5.271, 6.342], [5.13, 4.514, 8.181], [2.209, 4.788, 9.333], [9.958, 3.356, 11.235], [10.303, 4.247, 5.883], [4.221, 5.457, 5.915], [9.864, 3.331, 9.628], [0.955, 0.084, 9.102], [8.748, 9.891, 12.208], [6.314, 4.806, 9.245], [3.804, 10.355, 7.775], [9.503, 1.93, 11.865], [2.442, 7.147, 5.437], [4.506, 8.368, 6.136], [0.769, 9.697, 7.773], [0.193, 8.203, 5.674], [7.707, 8.728, 11.658], [4.05, 6.11, 15.129], [7.91, 7.113, 7.837], [4.909, 0.551, 8.724], [2.242, 8.344, 12.163], [7.689, 4.542, 8.407], [4.323, 2.016, 9.275], [3.37, 6.848, 7.969], [1.859, 8.1, 15.67], [9.109, 6.391, 10.044], [9.935, 0.363, 11.626], [0.875, 6.49, 23.494], [0.867, 2.488, 21.926], [0.875, 5.014, 22.11], [4.373, 1.236, 23.506], [7.679, 8.21, 18.25], [3.289, 10.083, 18.525], [2.625, 5.34, 23.926], [0.222, 0.62, 18.927], [4.335, 3.182, 17.898], [10.043, 9.598, 20.105], [6.123, 3.9, 22.4], [6.125, 0.088, 23.933], [0.872, 1.233, 23.506], [7.871, 10.267, 22.112], [7.039, 0.12, 16.853], [2.674, 3.835, 20.301], [2.729, 8.917, 20.241], [1.59, 2.25, 16.081], [5.974, 4.743, 18.273], [4.048, 2.472, 19.795], [7.874, 6.489, 23.497], [4.37, 7.737, 21.919], [0.873, 10.268, 22.105], [8.527, 1.827, 16.723], [2.622, 2.53, 23.881], [7.868, 2.49, 21.921], [9.96, 0.301, 17.043], [0.278, 8.926, 16.361], [6.126, 7.779, 23.874], [7.873, 1.238, 23.505], [4.374, 10.264, 22.118], [2.623, 3.898, 22.405], [9.441, 3.881, 20.401], [2.233, 1.303, 19.147], [7.852, 0.706, 19.49], [9.082, 8.56, 15.395], [6.123, 9.151, 22.402], [9.622, 9.154, 22.391], [6.55, 9.943, 18.706], [3.506, 2.126, 16.387], [9.754, 2.315, 18.539], [4.374, 6.484, 23.501], [2.617, 7.782, 23.872], [9.616, 2.534, 23.882], [7.869, 7.739, 21.912], [0.729, 7.974, 19.613], [2.217, 6.6, 19.252], [9.624, 5.345, 23.924], [4.373, 5.013, 22.111], [1.166, 4.665, 17.486], [9.624, 7.785, 23.862], [4.264, 7.266, 19.693], [4.37, 2.486, 21.921], [2.622, 9.15, 22.397], [7.853, 5.54, 18.504], [7.231, 2.93, 17.822], [9.795, 6.661, 20.057], [6.228, 8.704, 20.333], [7.734, 7.046, 19.9], [9.625, 0.09, 23.922], [6.124, 5.338, 23.925], [10.424, 7.401, 17.573], [5.918, 6.096, 19.998], [7.993, 2.658, 19.721], [2.619, 0.088, 23.925], [4.305, 2.78, 14.702], [7.873, 5.017, 22.109], [0.876, 7.739, 21.908], [6.12, 2.531, 23.876], [9.622, 3.902, 22.405], [5.993, 3.441, 20.091], [6.636, 7.52, 15.073], [6.32, 2.502, 13.793], [7.197, 9.748, 14.895], [0.75, 4.722, 19.597], [6.583, 5.177, 16.295], [0.71, 3.766, 16.05], [3.66, 0.258, 16.676], [7.891, 1.539, 14.837], [4.651, 8.63, 18.276], [8.142, 7.25, 12.273], [9.519, 3.492, 15.908], [5.79, 0.376, 13.558], [2.503, 6.365, 16.756], [1.66, 4.78, 14.943], [8.29, 6.816, 16.686], [3.46, 4.592, 13.754], [3.654, 10.472, 12.196], [4.883, 0.654, 19.285], [5.797, 6.0, 14.956], [5.557, 1.754, 11.7], [1.336, 9.489, 18.143], [4.39, 5.974, 18.013]]}, "structure_after_r2SCAN": {"cell_angstrom": [10.5, 10.5, 29.0], "elements": "O Si O O O Si Si Si Si O O Si O O Si O O Si O O O Si O O O O O Si Si Si O O O O O Si O Si O Si O O O Si Si O O O Si Si O O Si O Si O O O O O O Si O O Si O O O O O O Si Hf O O Hf O Hf O Hf O O Hf O Hf O O O O O Hf Hf Hf O O Hf O O O Hf O Hf O Hf O O O O Hf Hf Hf Hf O Hf O O O Hf O O O O O Hf O Hf O O O O Hf O O O O Hf O O O O O Hf O O Ho Ho Ho O Ge O O O O O O Ho O Ho Ho O O Ge O O O", "tags": "000101101000011110101101111000110100010111000001100111101000011001010111222211211122221111112221221122221111221112222112212122111112211121222211111111111111111111111", "positions_angstrom": [[9.705, 2.914, 5.149], [5.353, 4.503, 6.56], [2.316, 9.972, 5.674], [6.072, 3.79, 10.449], [0.91, 6.389, 7.49], [9.225, 6.202, 11.647], [5.291, 0.023, 11.954], [0.956, 6.766, 5.89], [1.618, 7.036, 11.539], [6.154, 0.969, 7.756], [7.594, 1.298, 5.587], [10.492, 2.656, 8.3], [0.578, 3.699, 7.204], [7.811, 8.636, 10.039], [4.882, 2.703, 10.603], [1.546, 7.191, 9.927], [2.132, 10.057, 10.072], [9.18, 1.547, 5.926], [5.284, 10.317, 10.116], [6.654, 5.392, 6.181], [1.06, 3.595, 11.506], [2.255, 9.91, 11.695], [1.204, 1.643, 8.677], [0.887, 0.099, 12.302], [5.757, 4.81, 13.629], [6.196, 9.07, 12.045], [9.112, 4.582, 11.897], [7.882, 5.614, 7.186], [3.874, 9.891, 6.21], [2.011, 6.292, 8.675], [0.178, 6.688, 12.148], [6.44, 6.32, 9.812], [5.508, 2.968, 6.043], [2.562, 5.702, 11.82], [10.183, 0.298, 5.576], [0.75, 9.684, 6.139], [4.953, 0.424, 5.508], [7.805, 7.16, 9.433], [9.308, 1.839, 7.524], [2.331, 4.352, 10.881], [10.096, 0.075, 10.022], [3.623, 3.489, 11.321], [0.666, 5.363, 5.067], [6.073, 1.426, 6.19], [3.725, 6.947, 6.373], [9.153, 5.271, 6.342], [5.13, 4.514, 8.181], [2.218, 4.795, 9.337], [9.966, 3.356, 11.234], [10.303, 4.247, 5.883], [4.221, 5.457, 5.915], [9.866, 3.339, 9.619], [0.952, 0.084, 9.107], [8.743, 9.891, 12.182], [6.315, 4.802, 9.25], [3.804, 10.355, 7.775], [9.506, 1.93, 11.848], [2.442, 7.147, 5.437], [4.506, 8.368, 6.136], [0.769, 9.697, 7.773], [0.193, 8.203, 5.674], [7.697, 8.727, 11.662], [4.009, 6.078, 15.146], [7.91, 7.113, 7.837], [4.909, 0.551, 8.724], [2.241, 8.351, 12.15], [7.689, 4.542, 8.407], [4.327, 2.015, 9.269], [3.37, 6.848, 7.969], [1.776, 8.018, 15.673], [9.107, 6.383, 10.039], [9.927, 0.361, 11.618], [0.821, 6.491, 23.497], [0.813, 2.489, 21.928], [0.821, 5.014, 22.113], [4.319, 1.237, 23.509], [7.608, 8.222, 18.261], [3.248, 10.069, 18.543], [2.57, 5.341, 23.929], [0.196, 0.622, 18.912], [4.318, 3.17, 17.905], [10.005, 9.611, 20.092], [6.068, 3.9, 22.403], [6.071, 0.089, 23.935], [0.817, 1.234, 23.508], [7.817, 10.268, 22.114], [6.971, 0.128, 16.876], [2.619, 3.842, 20.291], [2.684, 8.901, 20.235], [1.597, 2.208, 16.207], [5.933, 4.752, 18.293], [3.995, 2.472, 19.814], [7.819, 6.49, 23.499], [4.316, 7.738, 21.921], [0.819, 10.269, 22.107], [8.483, 1.808, 16.757], [2.568, 2.531, 23.883], [7.814, 2.49, 21.923], [9.909, 0.292, 17.041], [0.223, 8.906, 16.365], [6.071, 7.78, 23.876], [7.818, 1.239, 23.507], [4.32, 10.265, 22.12], [2.569, 3.899, 22.407], [9.397, 3.896, 20.393], [2.207, 1.294, 19.164], [7.8, 0.723, 19.481], [9.009, 8.596, 15.391], [6.069, 9.152, 22.404], [9.568, 9.155, 22.393], [6.495, 9.952, 18.74], [3.521, 2.096, 16.411], [9.709, 2.297, 18.548], [4.32, 6.485, 23.504], [2.563, 7.783, 23.874], [9.561, 2.535, 23.885], [7.815, 7.74, 21.914], [0.667, 7.978, 19.613], [2.141, 6.599, 19.218], [9.57, 5.345, 23.927], [4.318, 5.014, 22.114], [1.061, 4.683, 17.497], [9.569, 7.786, 23.864], [4.202, 7.254, 19.7], [4.316, 2.486, 21.924], [2.568, 9.151, 22.399], [7.807, 5.569, 18.504], [7.209, 2.96, 17.826], [9.747, 6.666, 20.059], [6.178, 8.706, 20.338], [7.679, 7.05, 19.917], [9.57, 0.091, 23.925], [6.069, 5.339, 23.927], [10.308, 7.423, 17.58], [5.864, 6.101, 20.0], [7.95, 2.673, 19.741], [2.564, 0.088, 23.928], [4.29, 2.746, 14.698], [7.818, 5.018, 22.112], [0.821, 7.74, 21.91], [6.066, 2.531, 23.878], [9.567, 3.902, 22.408], [5.949, 3.447, 20.098], [6.587, 7.535, 15.06], [6.277, 2.481, 13.81], [7.14, 9.748, 14.969], [0.705, 4.746, 19.623], [6.552, 5.202, 16.308], [0.694, 3.707, 16.091], [3.689, 0.24, 16.694], [7.806, 1.517, 14.859], [4.599, 8.611, 18.288], [8.134, 7.246, 12.26], [9.528, 3.374, 15.846], [5.791, 0.352, 13.537], [2.457, 6.32, 16.782], [1.672, 4.679, 14.964], [8.223, 6.86, 16.723], [3.458, 4.558, 13.8], [3.648, 10.492, 12.174], [4.833, 0.644, 19.313], [5.763, 6.004, 14.97], [5.568, 1.737, 11.684], [1.3, 9.488, 18.122], [4.33, 5.958, 18.016]]}, "notes_on_the_results": {"known_limit": "Where our DFT code holds a lanthanide's 4f shell in the core, it uses pslibrary's PAW files with an added f projector. That projector was set by agreement with VASP, so a repeat in VASP isn't wholly independent. "}, "run_times": ["melt and quench of 2 cells with the learned potential PET-MAD, 64 runs (165 atoms): 2,125 to 6,753 s each on 4 vCPUs (AMD EPYC, Intel Xeon).", "r²SCAN relaxation in our DFT code, 128 runs (165 atoms): 125 to 867 s each on 16 vCPUs (AMD EPYC, Intel Xeon).", "HSE06 single point in our DFT code, 4 runs (165 atoms): 452 to 1,089 s each on 16 vCPUs (AMD EPYC, Intel Xeon)."]}